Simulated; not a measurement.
{"formula": "Ba2CeAg2S5", "space_group": "C2/m", "property": "refractive index and optical absorption", "method": {"name": "r²SCAN+rVV10 by independent particles, moved to HSE06's gap, without excitons, local fields, phonons or spin–orbit coupling", "program": "dft", "known_error": "In our tests on 54 crystals with direct gaps over 1.2 eV, it missed the refractive index measured below the gap by 3% on average, while Abbe numbers were about a quarter too high, and absorption near the edge was often only half the measured."}, "notes": ["The onsets share the error of HSE06's gap. In our three tests on gaps that end in an empty f level, HSE06 without spin–orbit coupling lay 0 to 1.1 eV above the measured optical gap.", "The remaining notes are on the crystal's structure and ground state.", "r²SCAN leaves the 4f electron of trivalent Ce at the Fermi level, which can make an insulator a metal. A partly filled 4f shell has several states in r²SCAN, and a calculation can end in one that is up to 0.1 eV per atom above the lowest.", "r²SCAN+rVV10 puts Cu's and Ag's filled d levels too high, so such a compound's gap is typically 0.6 to 1.1 eV too narrow, and can close."], "caution": "Some of these results are doubtful; see the notes after them.", "values": {"refractive_index_at_long_wavelengths": 2.5, "electronic_permittivity": 6.25, "refractive_index_at_589_nm": 2.79, "refractive_index_at_589_nm_by_polarisation": {"at 19° from a": 2.67, "along b": 2.75, "at 47° from c": 2.95}, "birefringence_at_long_wavelengths": 0.133, "birefringence_at_589_nm": 0.279, "abbe_number": null, "onset_of_direct_absorption_at_1_per_μm_eV": 1.88, "onset_above_band_gap_eV": 0.46, "onset_of_direct_absorption_at_10_per_μm_eV": 2.43, "direct_absorption_at_589_nm_per_μm": 5.2, "efficiency_of_an_ideal_solar_cell_0.5_μm_thick_by_direct_absorption_percent": 19.5}, "structure": {"cell": {"a": 13.86, "b": 4.206, "c": 9.842, "beta": 118.6}, "sites": [["Ag", "4i", 0.4234, 0, 0.6842], ["Ba", "4i", 0.168, 0, 0.7192], ["Ce", "2a", 0, 0, 0], ["S", "2d", 0, 0.5, 0.5], ["S", "4i", 0.1669, 0, 0.2939], ["S", "4i", 0.3898, 0, 0.0573]], "relaxed_in": "r²SCAN+rVV10", "starting_structure": "a calculated one, made by putting other elements into a structure from the Materials Project or the Crystallography Open Database and relaxing it with the learned potential PET-OMat"}, "ground_state": {"method": "r²SCAN+rVV10", "program": "dft", "energy_above_hull_meV_per_atom": 0, "magnetic_order": "none"}, "notes_on_the_results": {"notes": ["Every transition is moved up by 1.13 eV, which makes the least direct gap 1.68 eV, as in HSE06. The band gap in HSE06 is 1.42 eV, and without phonons nothing is absorbed between the two.", "The transition across r²SCAN+rVV10's least direct gap, at Γ, is forbidden or nearly so: its Kane energy 2|p|²/m is under 0.01 eV. The first transition at that point whose mean Kane energy is 1 eV or more lies 2.42 eV higher.", "Some polarisation reaches 1 per μm at 1.74 eV, and at 2.03 eV all of them do, a spread of 0.29 eV. The first polarisation lies along b and the last nearly perpendicular to the bc plane, 90° apart.", "Up to 9 eV, the mean ε₂, smoothed by 0.1 eV, has 5 peaks, of which the lowest in energy and the most prominent are 3.4 at 2.6 eV, 5.5 at 5.0 eV, 7.1 at 6.3 eV and 6.8 at 8.0 eV.", "Light of 589 nm lies above the direct gap, so the index there is the real part of a complex one, which we haven't tested and which can change fast with the wavelength. The mean index doesn't rise from 656 nm to 486, where it is 2.84 and 2.84, so it has no Abbe number.", "Sunlight (AM1.5G) offers 32.0 mA/cm² above the band gap of 1.42 eV, of which a film 500 nm thick on a mirror, with no reflection at its front, absorbs 19.0 by direct transitions. With only the radiative loss of a perfect absorber with that gap, a film's efficiency would be 19.5%. That is as uncertain as the absorption near the edge.", "The shift exceeds the gap that it corrects, so the strength of the absorption near the edge is uncertain. r²SCAN+rVV10 misplaces the f levels of Ce, so the transitions from or to them are unreliable.", "Spin–orbit coupling, which is left out, narrows the least direct gap by 0.12 eV, and may move the onsets by as much.", "The remaining notes are on the crystal's structure and ground state.", "Its Ce comes out tetravalent, with no moment, which is doubtful in a compound without N, O, F or Cl: in our tests Ce was trivalent in all 30 such compounds that had a gap and a measured structure, though most of their formulas ask for that. So the real crystal, if it exists, may have moments on Ce, and then a narrower gap or none, whatever the method's usual error."]}, "run_times": {"this_property": ["HSE06 single point with band energies (10 atoms, 81 k-points, bands at 7 k-points): 4.3 min on 16 vCPUs (AMD EPYC).", "r²SCAN+rVV10 single point with independent-particle optics (10 atoms, 144 k-points, 119 bands, k·p interpolation between the k-points): 57 s on 4 vCPUs (AMD EPYC).", "r²SCAN+rVV10 single point with independent-particle optics (10 atoms, 144 k-points, 1 k-point for the optics, 38 empty bands): 58 s on 4 vCPUs (Intel Xeon).", "Together these used 76 vCPU-minutes."]}}